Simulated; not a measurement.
{"material": "Pd(111) on Ta₃N₅(011) (pseudobrookite structure)", "family": "metal films on covalent crystals", "design": {"metal": "Pd(111)", "substrate": "Ta3N5(011)"}, "interface": "Pd(111) on Ta₃N₅(011) (pseudobrookite structure)", "metal_structure": "fcc", "model": "A clean film on a clean face, at 0 K. It is strained to a common cell with at least six of its atoms to a layer, and never to a smaller one or a multiple of that, even where the two lattices match, so it usually meets the face at many different sites. The work of adhesion is the work to part them, or twice the metal's surface energy if that is less. The contact angle follows from it by the Young–Dupré equation.", "method": "r²SCAN+rVV10 with PAW at 450 eV, in the DFT code. The learned potential PET-MAD searched for the face's reconstruction and the film's placing, and DFT relaxed the lowest that it found, with the ceramic's lower half held and the film's outer layers rigid. There is no dipole correction. Each material's crystal and surface energy, and an insulator's band edges, were calculated once beforehand, and aren't among this design's timed runs.", "check_against_measurements": {"summary": "This method failed its check. The work of adhesion was compared with published wetting, mostly read at second hand. Nearly all is of liquid drops, whose works were divided by 0.78, the median ratio of the liquids' measured tensions to the calculated surface energies. On 27 pairs, changes were 0.65 J/m² off, where 0.45 was allowed and predicting none gives 0.61, and the values were 0.7 J/m² too high on average, perhaps because the measured faces were oxidised. Changes of metal on one crystal were 0.44 off, against 0.70, and changes of crystal 0.92, against 0.36. The angle was not scored, and the height and the barrier are unchecked. Only six of the listed crystals were compared, and no film of Sb, Bi or a compound.", "properties": {}}, "warnings": ["A barrier below about 1 eV may be no barrier at all, since r²SCAN's Fermi level stops near its own conduction edge, which lies up to 0.8 eV below HSE06's."], "caution": "Some of these results are doubtful; see the notes after them.", "work_of_adhesion_J_per_m2": 1.92, "work_to_part_J_per_m2": 1.92, "work_to_part_before_sides_relax_J_per_m2": 2.85, "work_to_part_by_PET_MAD_J_per_m2": 1.46, "given_back_as_sides_relax_J_per_m2": {"film": 0.51, "ceramic": 0.42}, "contact_angle_degrees": 89, "metal_surface_energy_J_per_m2": 1.89, "ceramic_surface_energy_mean_of_both_faces_J_per_m2": 1.81, "first_layer_above_highest_ceramic_atom_angstrom": 1.21, "first_layer_to_nearest_ceramic_atom": {"Pd–N": {"least_angstrom": 2.0, "mean_angstrom": 2.37, "film_atoms": 17, "film_atoms_near_the_least": 11, "near_means_within_angstrom": 0.35}, "Pd–Ta": {"least_angstrom": 2.57, "mean_angstrom": 2.94, "film_atoms": 17, "film_atoms_near_the_least": 11, "near_means_within_angstrom": 0.35}}, "in_the_top_angstrom_of_a_cell_of_the_bare_face": "2 N and 1 Ta", "area_angstrom2": 112.2, "film_principal_strains": [0.0656, -0.0554], "angle_as_laid_between_film_shortest_in_plane_bond_and_face_shortest_repeat_degrees": 17.3, "k_mesh": [3, 2, 1], "electron_barrier_with_HSE06_edges_eV": 0.53, "ceramic_HSE06_gap_on_its_mesh_eV": 2.29, "barrier_range_over_the_middle_atoms_eV": 0.84, "barrier_definition": "The bulk's HSE06 conduction edge, lined up on the electrostatic potential at the slab's middle atoms, less the slab's r²SCAN+rVV10 Fermi level. The range is the span of those atoms' line-ups. That span is between single sites of a thin, relaxed slab, and isn't the mean's error. In 173 test designs the innermost atoms alone moved the mean by at most about 0.25 eV.", "bulk_HSE06_and_r2SCAN_edges_seconds_on_16_CPUs": 50, "crystals": ["Ta₃N₅ is indexed in Cmcm, with a = 3.869 Å, b = 10.242 Å, c = 10.269 Å, as DFT relaxed it. It started from the Crystallography Open Database's entry 1005006, which PET-MAD relaxed first."], "structure_relaxed_by_PET_MAD": {"cell_angstrom": [[7.737, 0.0, 0.0], [0.0, 14.504, 0.0], [0.0, 0.0, 30.284]], "elements": ["N", "N", "Ta", "Ta", "N", "N", "N", "N", "Ta", "Ta", "N", "N", "Ta", "Ta", "N", "N", "N", "N", "Ta", "Ta", "N", "N", "Ta", "Ta", "N", "N", "N", "N", "Ta", "Ta", "N", "N", "N", "N", "Ta", "Ta", "N", "N", "N", "N", "Ta", "Ta", "N", "N", "Ta", "Ta", "N", "N", "N", "N", "Ta", "Ta", "N", "N", "Ta", "Ta", "N", "N", "N", "N", "Ta", "Ta", "N", "N", "N", "N", "Ta", "Ta", "N", "N", "N", "N", "Ta", "Ta", "N", "N", "Ta", "Ta", "N", "N", "N", "N", "Ta", "Ta", "N", "N", "Ta", "Ta", "N", "N", "N", "N", "Ta", "Ta", "N", "N", "Pd", "Pd", "Pd", "Pd", "Pd", "Pd", "Pd", "Pd", "Pd", "Pd", "Pd", "Pd", "Pd", "Pd", "Pd", "Pd", "Pd", "Pd", "Pd", "Pd", "Pd", "Pd", "Pd", "Pd", "Pd", "Pd", "Pd", "Pd", "Pd", "Pd", "Pd", "Pd", "Pd", "Pd", "Pd", "Pd", "Pd", "Pd", "Pd", "Pd", "Pd", "Pd", "Pd", "Pd", "Pd", "Pd", "Pd", "Pd", "Pd", "Pd", "Pd", "Pd", "Pd", "Pd", "Pd", "Pd", "Pd", "Pd", "Pd", "Pd", "Pd", "Pd", "Pd", "Pd", "Pd", "Pd", "Pd", "Pd"], "positions_angstrom": [[3.867, 0.486, 5.5], [7.736, 0.486, 5.5], [1.933, 0.305, 6.056], [5.802, 0.305, 6.056], [7.736, 6.814, 6.424], [3.868, 6.814, 6.424], [1.934, 9.302, 6.699], [5.802, 9.302, 6.699], [7.737, 8.591, 7.091], [3.868, 8.591, 7.091], [1.933, 13.097, 6.981], [5.802, 13.097, 6.981], [1.934, 11.202, 7.47], [5.802, 11.202, 7.47], [7.736, 3.656, 7.608], [3.868, 3.656, 7.608], [7.737, 10.793, 7.864], [3.868, 10.793, 7.864], [1.933, 3.276, 8.118], [5.802, 3.276, 8.118], [1.933, 1.162, 7.839], [5.802, 1.162, 7.839], [7.736, 5.824, 8.02], [3.868, 5.824, 8.02], [1.934, 5.338, 8.497], [5.802, 5.338, 8.497], [7.737, 7.782, 8.84], [3.868, 7.782, 8.84], [1.934, 14.047, 8.973], [5.802, 14.047, 8.973], [1.934, 11.832, 9.39], [5.802, 11.832, 9.39], [7.737, 13.71, 9.492], [3.868, 13.71, 9.492], [7.737, 11.438, 9.862], [3.868, 11.438, 9.862], [1.933, 3.105, 10.029], [5.802, 3.105, 10.029], [7.737, 5.566, 10.435], [3.868, 5.566, 10.435], [1.934, 5.056, 10.703], [5.803, 5.056, 10.703], [0.0, 9.701, 10.712], [3.869, 9.701, 10.712], [0.0, 7.664, 10.85], [3.869, 7.664, 10.85], [1.934, 0.124, 11.139], [5.803, 0.124, 11.139], [1.934, 7.185, 11.331], [5.803, 7.185, 11.331], [0.001, 14.17, 11.657], [3.866, 14.166, 11.661], [0.004, 12.142, 11.799], [3.842, 12.138, 11.797], [1.937, 2.202, 11.824], [5.816, 2.199, 11.818], [7.746, 1.723, 12.111], [3.882, 1.72, 12.127], [1.915, 4.14, 12.44], [5.846, 4.14, 12.448], [7.719, 10.404, 12.652], [3.823, 10.402, 12.65], [7.734, 8.184, 12.944], [3.854, 8.174, 12.945], [1.901, 10.091, 13.193], [5.769, 10.104, 13.142], [1.93, 7.847, 13.452], [5.798, 7.84, 13.386], [7.726, 14.054, 13.729], [3.85, 14.031, 13.722], [1.958, 1.938, 14.021], [5.838, 1.946, 14.043], [7.768, 1.498, 14.543], [3.891, 1.466, 14.489], [1.967, 6.102, 14.365], [5.9, 6.116, 14.308], [1.986, 4.044, 14.399], [5.882, 4.026, 14.395], [7.692, 11.081, 14.696], [3.805, 11.097, 14.699], [7.781, 3.631, 14.958], [3.923, 3.657, 14.848], [1.867, 10.592, 15.238], [5.744, 10.606, 15.149], [1.964, 8.579, 15.411], [5.784, 8.623, 15.386], [7.665, 13.154, 15.438], [3.803, 13.142, 15.456], [1.851, 12.587, 15.89], [5.742, 12.562, 15.839], [7.686, 0.528, 16.223], [3.86, 0.536, 16.176], [1.989, 6.806, 16.233], [5.899, 6.864, 16.144], [7.791, 6.368, 16.61], [3.977, 6.286, 16.47], [7.685, 7.733, 18.157], [12.368, 6.654, 18.364], [9.924, 5.419, 18.402], [8.246, 10.262, 17.808], [13.138, 9.287, 17.786], [10.412, 8.52, 18.13], [8.835, 12.806, 17.936], [5.936, 11.918, 17.875], [10.964, 11.086, 17.901], [8.923, 15.493, 17.904], [6.393, 14.523, 18.016], [11.445, 13.74, 18.132], [8.911, 17.976, 16.89], [6.383, 17.111, 17.867], [11.481, 16.377, 17.778], [7.075, 19.592, 18.052], [11.982, 18.793, 16.856], [9.195, 7.383, 20.348], [6.414, 6.585, 20.352], [11.426, 5.666, 20.512], [9.624, 10.002, 20.271], [6.909, 9.16, 20.227], [11.918, 8.316, 20.359], [10.188, 12.55, 20.295], [7.422, 11.692, 20.178], [12.439, 10.84, 20.18], [10.445, 15.164, 20.244], [7.86, 14.236, 20.281], [12.924, 13.388, 20.3], [10.84, 17.702, 19.987], [8.115, 16.815, 20.171], [5.383, 15.966, 20.213], [8.546, 19.318, 20.428], [5.836, 18.517, 20.161], [10.709, 7.161, 22.537], [7.978, 6.308, 22.537], [5.247, 5.455, 22.537], [11.164, 9.721, 22.537], [8.433, 8.867, 22.537], [5.702, 8.014, 22.537], [11.619, 12.28, 22.537], [8.888, 11.427, 22.537], [6.157, 10.574, 22.537], [12.074, 14.84, 22.537], [9.343, 13.986, 22.537], [6.613, 13.133, 22.537], [12.529, 17.399, 22.537], [9.798, 16.546, 22.537], [7.068, 15.693, 22.537], [10.254, 19.105, 22.537], [7.523, 18.252, 22.537], [7.371, 7.73, 24.784], [12.378, 6.877, 24.784], [9.647, 6.024, 24.784], [7.826, 10.289, 24.784], [12.833, 9.436, 24.784], [10.102, 8.583, 24.784], [8.281, 12.849, 24.784], [5.551, 11.996, 24.784], [10.557, 11.142, 24.784], [8.736, 15.408, 24.784], [6.006, 14.555, 24.784], [11.012, 13.702, 24.784], [9.192, 17.968, 24.784], [6.461, 17.115, 24.784], [11.467, 16.261, 24.784], [6.916, 19.674, 24.784], [11.922, 18.821, 24.784]]}, "structure_relaxed_by_DFT": {"cell_angstrom": [[7.737, 0.0, 0.0], [0.0, 14.504, 0.0], [0.0, 0.0, 30.284]], "elements": ["N", "N", "Ta", "Ta", "N", "N", "N", "N", "Ta", "Ta", "N", "N", "Ta", "Ta", "N", "N", "N", "N", "Ta", "Ta", "N", "N", "Ta", "Ta", "N", "N", "N", "N", "Ta", "Ta", "N", "N", "N", "N", "Ta", "Ta", "N", "N", "N", "N", "Ta", "Ta", "N", "N", "Ta", "Ta", "N", "N", "N", "N", "Ta", "Ta", "N", "N", "Ta", "Ta", "N", "N", "N", "N", "Ta", "Ta", "N", "N", "N", "N", "Ta", "Ta", "N", "N", "N", "N", "Ta", "Ta", "N", "N", "Ta", "Ta", "N", "N", "N", "N", "Ta", "Ta", "N", "N", "Ta", "Ta", "N", "N", "N", "N", "Ta", "Ta", "N", "N", "Pd", "Pd", "Pd", "Pd", "Pd", "Pd", "Pd", "Pd", "Pd", "Pd", "Pd", "Pd", "Pd", "Pd", "Pd", "Pd", "Pd", "Pd", "Pd", "Pd", "Pd", "Pd", "Pd", "Pd", "Pd", "Pd", "Pd", "Pd", "Pd", "Pd", "Pd", "Pd", "Pd", "Pd", "Pd", "Pd", "Pd", "Pd", "Pd", "Pd", "Pd", "Pd", "Pd", "Pd", "Pd", "Pd", "Pd", "Pd", "Pd", "Pd", "Pd", "Pd", "Pd", "Pd", "Pd", "Pd", "Pd", "Pd", "Pd", "Pd", "Pd", "Pd", "Pd", "Pd", "Pd", "Pd", "Pd", "Pd"], "positions_angstrom": [[3.867, 0.486, 5.5], [7.736, 0.486, 5.5], [1.933, 0.305, 6.056], [5.802, 0.305, 6.056], [7.736, 6.814, 6.424], [3.868, 6.814, 6.424], [1.934, 9.302, 6.699], [5.802, 9.302, 6.699], [7.737, 8.591, 7.091], [3.868, 8.591, 7.091], [1.933, 13.097, 6.981], [5.802, 13.097, 6.981], [1.934, 11.202, 7.47], [5.802, 11.202, 7.47], [7.736, 3.656, 7.608], [3.868, 3.656, 7.608], [7.737, 10.793, 7.864], [3.868, 10.793, 7.864], [1.933, 3.276, 8.118], [5.802, 3.276, 8.118], [1.933, 1.162, 7.839], [5.802, 1.162, 7.839], [7.736, 5.824, 8.02], [3.868, 5.824, 8.02], [1.934, 5.338, 8.497], [5.802, 5.338, 8.497], [7.737, 7.782, 8.84], [3.868, 7.782, 8.84], [1.934, 14.047, 8.973], [5.802, 14.047, 8.973], [1.934, 11.832, 9.39], [5.802, 11.832, 9.39], [7.737, 13.71, 9.492], [3.868, 13.71, 9.492], [7.737, 11.438, 9.862], [3.868, 11.438, 9.862], [1.933, 3.105, 10.029], [5.802, 3.105, 10.029], [7.737, 5.566, 10.435], [3.868, 5.566, 10.435], [1.934, 5.056, 10.703], [5.803, 5.056, 10.703], [0.0, 9.701, 10.712], [3.869, 9.701, 10.712], [0.0, 7.664, 10.85], [3.869, 7.664, 10.85], [1.934, 0.124, 11.139], [5.803, 0.124, 11.139], [1.934, 7.185, 11.331], [5.803, 7.185, 11.331], [0.002, 14.148, 11.666], [3.868, 14.149, 11.665], [0.004, 12.132, 11.792], [3.844, 12.129, 11.79], [1.936, 2.19, 11.807], [5.81, 2.194, 11.802], [7.745, 1.711, 12.121], [3.882, 1.712, 12.114], [1.917, 4.142, 12.419], [5.818, 4.141, 12.419], [7.731, 10.387, 12.659], [3.831, 10.387, 12.651], [7.743, 8.176, 12.941], [3.855, 8.161, 12.943], [1.914, 10.041, 13.201], [5.778, 10.058, 13.156], [1.935, 7.825, 13.457], [5.803, 7.839, 13.377], [7.755, 14.047, 13.711], [3.86, 14.035, 13.707], [1.968, 1.917, 13.979], [5.838, 1.927, 14.012], [7.778, 1.5, 14.518], [3.891, 1.457, 14.485], [1.956, 6.088, 14.4], [5.93, 6.103, 14.278], [2.012, 4.061, 14.348], [5.882, 4.028, 14.351], [7.7, 11.041, 14.693], [3.819, 11.062, 14.692], [7.783, 3.618, 14.882], [3.918, 3.634, 14.84], [1.878, 10.561, 15.268], [5.748, 10.585, 15.18], [1.983, 8.557, 15.416], [5.783, 8.596, 15.387], [7.672, 13.158, 15.413], [3.814, 13.137, 15.436], [1.861, 12.571, 15.876], [5.751, 12.574, 15.794], [7.671, 0.516, 16.203], [3.84, 0.525, 16.168], [2.004, 6.795, 16.276], [5.933, 6.825, 16.12], [7.812, 6.31, 16.612], [3.988, 6.258, 16.435], [7.702, 7.762, 18.086], [12.322, 6.685, 18.3], [10.03, 5.127, 18.263], [8.276, 10.278, 17.739], [13.18, 9.302, 17.657], [10.449, 8.591, 18.021], [8.848, 12.815, 17.918], [5.991, 11.933, 17.825], [11.007, 11.139, 17.806], [8.957, 15.46, 17.906], [6.427, 14.524, 17.952], [11.501, 13.794, 18.056], [8.786, 17.861, 16.791], [6.378, 17.1, 17.951], [11.411, 16.474, 17.765], [7.085, 19.592, 18.065], [12.264, 18.812, 16.81], [9.237, 7.376, 20.207], [6.412, 6.594, 20.266], [11.425, 5.666, 20.419], [9.644, 10.006, 20.19], [6.941, 9.157, 20.168], [11.928, 8.317, 20.282], [10.19, 12.548, 20.225], [7.419, 11.696, 20.129], [12.461, 10.821, 20.096], [10.467, 15.146, 20.184], [7.859, 14.244, 20.21], [12.908, 13.366, 20.228], [10.91, 17.668, 20.063], [8.17, 16.828, 20.127], [5.411, 15.939, 20.169], [8.577, 19.348, 20.327], [5.87, 18.508, 20.17], [10.68, 7.161, 22.444], [7.949, 6.308, 22.444], [5.218, 5.455, 22.444], [11.135, 9.72, 22.444], [8.404, 8.867, 22.444], [5.673, 8.014, 22.444], [11.59, 12.28, 22.444], [8.859, 11.427, 22.444], [6.128, 10.574, 22.444], [12.045, 14.839, 22.444], [9.314, 13.986, 22.444], [6.584, 13.133, 22.444], [12.5, 17.399, 22.444], [9.77, 16.546, 22.444], [7.039, 15.693, 22.444], [10.225, 19.105, 22.444], [7.494, 18.252, 22.444], [7.342, 7.73, 24.69], [12.349, 6.877, 24.69], [9.618, 6.023, 24.69], [7.797, 10.289, 24.69], [12.804, 9.436, 24.69], [10.073, 8.583, 24.69], [8.252, 12.849, 24.69], [5.522, 11.996, 24.69], [10.528, 11.142, 24.69], [8.708, 15.408, 24.69], [5.977, 14.555, 24.69], [10.983, 13.702, 24.69], [9.163, 17.968, 24.69], [6.432, 17.114, 24.69], [11.438, 16.261, 24.69], [6.887, 19.674, 24.69], [11.894, 18.821, 24.69]]}, "notes_on_the_results": {"warnings": ["The first layer has been pulled out of shape. For 2 of its 17 Pd, the nearest atom of the film's other layers is 3.55 to 3.63 Å away, against 2.73 Å as it was laid. Parting the film just behind that layer wasn't calculated."]}, "run_times": ["search of a film's placings with PET-MAD (164 atoms): 136 s on 16 vCPUs (Intel Xeon).", "r²SCAN+rVV10 relaxation of a slab, 5 runs (68 to 164 atoms): 92 to 2,091 s each on 16 vCPUs (Intel Xeon).", "r²SCAN+rVV10 levels of a slab (164 atoms): 125 s on 16 vCPUs (AMD EPYC)."]}